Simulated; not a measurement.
{"material": "amorphous Ta₈₂Zr₁₈ oxide", "nominal_atomic_percent": {"O": 70.67, "Ta": 24.05, "Zr": 5.28}, "how_its_cells_were_made": "The learned potential PET-MAD-S 1.6 cooled 6 melts of about 100 atoms (starting temperature 4200 to 4500 K) at 92 to 99 K/ps, with its pressure corrected to DFT's, to 45% of their starting temperature, and then to 300 K in a few ps. VASP, in r²SCAN+rVV10 without spin, then relaxed each glass's atoms and volume at 0 K. Springs kept the hot anions from pairing. So fast a quench leaves more disorder than a real glass has, and the composition may really crystallise or unmix.", "cell": "Number 3 of 6. One cell's values scatter about the glass's.", "atoms_in_the_cell": {"O": 72, "Ta": 24, "Zr": 6}, "structure": {"method": "A learned potential's quench, last relaxed in r²SCAN+rVV10 by our DFT code.", "cubic_cell_side_angstrom": 11.108, "positions_angstrom": {"O": [[6.03, 1.95, 2.96], [7.96, 5.66, 6.95], [9.6, 6.9, 3.65], [7.71, 4.93, 9.55], [7.31, 11.08, 10.36], [2.55, 8.02, 3.34], [2.24, 10.4, 4.92], [9.58, 6.34, 1.28], [6.23, 10.19, 7.56], [3.53, 5.78, 2.95], [0.97, 5.57, 0.43], [2.93, 9.85, 9.74], [3.45, 9.31, 7.2], [8.5, 1.11, 2.04], [2.4, 1.79, 11.03], [5.5, 8.28, 1.3], [10.21, 3.81, 3.48], [0.4, 10.4, 10.68], [4.4, 6.43, 9.16], [6.96, 7.26, 10.4], [4.48, 2.02, 5.67], [9.35, 8.97, 0.14], [10.67, 5.4, 5.93], [4.95, 9.46, 3.86], [2.29, 5.06, 5.8], [5.33, 4.24, 4.26], [7.63, 9.77, 4.54], [8.0, 5.19, 4.49], [4.34, 0.84, 8.39], [5.1, 4.45, 7.21], [0.59, 7.9, 10.15], [6.93, 7.65, 5.16], [6.55, 7.52, 7.58], [7.2, 2.68, 0.25], [5.14, 5.63, 0.62], [0.62, 8.16, 1.54], [1.69, 5.49, 8.67], [3.05, 7.55, 0.32], [9.83, 10.94, 8.95], [9.95, 1.85, 0.12], [1.75, 0.28, 7.4], [9.95, 1.25, 4.1], [1.67, 7.8, 5.87], [9.93, 9.63, 3.17], [8.65, 2.28, 8.97], [9.35, 3.77, 1.29], [3.09, 4.43, 10.56], [8.31, 8.9, 8.66], [2.88, 3.11, 7.76], [0.57, 1.44, 1.81], [0.36, 9.07, 7.94], [10.97, 10.15, 5.64], [4.27, 3.43, 1.84], [0.52, 2.09, 9.29], [5.91, 6.73, 3.29], [6.71, 1.84, 7.41], [3.68, 0.85, 3.11], [0.36, 2.66, 6.25], [2.41, 3.11, 3.95], [5.01, 1.2, 0.34], [7.88, 8.28, 2.01], [5.36, 9.1, 9.94], [6.61, 10.41, 1.81], [9.74, 6.92, 9.07], [8.53, 10.75, 6.54], [7.2, 4.81, 2.07], [4.82, 3.23, 9.41], [10.3, 4.43, 9.89], [2.42, 10.2, 1.37], [4.42, 6.74, 5.58], [1.1, 5.79, 3.61], [9.18, 8.08, 6.37]], "Ta": [[3.98, 2.73, 0.05], [6.48, 8.59, 3.34], [10.19, 9.14, 9.3], [4.49, 10.09, 8.5], [8.93, 5.16, 2.64], [4.16, 2.44, 3.83], [5.32, 5.13, 2.49], [7.84, 6.67, 8.77], [3.54, 4.82, 8.8], [5.03, 2.44, 7.46], [8.63, 3.44, 10.37], [4.96, 7.29, 10.89], [1.91, 9.12, 11.07], [0.29, 5.91, 9.86], [10.0, 2.16, 2.28], [1.57, 9.6, 6.49], [6.65, 1.18, 1.43], [9.84, 8.18, 1.91], [9.5, 10.68, 4.73], [0.55, 1.16, 10.97], [9.2, 6.35, 5.54], [7.47, 9.0, 6.54], [2.72, 6.62, 4.84], [1.35, 2.03, 7.64]], "Zr": [[0.83, 4.08, 4.82], [1.9, 6.52, 1.95], [7.96, 0.44, 8.48], [7.18, 9.29, 0.13], [6.09, 5.66, 5.7], [3.13, 10.0, 3.26]]}}, "density": {"method": "The volume that VASP's r²SCAN+rVV10 gave after the learned potential's quench.", "known_error": "It was 4% from the measured density (root mean square) in 45 oxide glasses and dense films.", "g_per_cm3": 7.32}, "thermal_conductivity": {"method": "Calculated by the harmonic theory of Allen and Feldman, in r²SCAN+rVV10 without spin, by our plane-wave PAW DFT code. That relaxed the cell's atoms again at its volume, to 0.003 eV/Å, and found its force constants by perturbation theory, at 500 eV and Γ. They were interpolated to 4×4×4 wavevectors, with the long-ranged forces of the Born charges. A mode's diffusivity sums its couplings to the others by the heat flux, and we gave that sum's delta function a Gaussian's standard deviation of 1.1 meV, which is four spacings of the lower half of the modes. The modes have Bose–Einstein statistics, and the structure is frozen at every temperature. Anharmonicity, the long free paths of sound waves, any electrons' heat and a film's interfaces are left out.", "known_error": "It usually reads low, and it failed its check on films. For about 55 bulk oxide glasses at room temperature, it gave a median 0.8 of the measured value, and 0.65 to 1.1 for eight in ten. About a quarter of those were measured as diffusivities, which we multiplied by our own heat capacities. For 19 oxide and nitride films the median was 0.8 too, but that range was 0.5 to 1.6, and it predicted the changes between one laboratory's films no better than assuming none. In–Zn and In–Ga–Zn oxides read 0.45 to 0.75, and no oxide of Hf or Zr could be checked. Other temperatures are nearly unchecked, and the cold values can be much lower still, as Si₃N₄'s was at 100 K.", "at_300_k_w_per_m_k": 0.752, "along_x_y_and_z_at_300_k_w_per_m_k": [0.804, 0.697, 0.754], "by_temperature_w_per_m_k": {"100 K": 0.392, "150 K": 0.529, "200 K": 0.627, "250 K": 0.699, "300 K": 0.752, "400 K": 0.821, "500 K": 0.862, "600 K": 0.887}}, "dielectric_response": {"method": "Perturbation theory in r²SCAN+rVV10 by our DFT code, on a shifted 2×2×2 mesh, with the ions' part from the harmonic modes at Γ. One soft mode can dominate that part in a cell.", "known_error": "These weren't themselves checked against measurements. In 356 oxide cells both constants were a median 2% above those of a method in VASP, whose static constant erred by about 25% against measured oxides. That one was 1.6 to 1.8 times too high for five of nine films with much La or Zr, and only 0.4 to 0.6 of the four highest measured constants, those of Nb₂O₅, SrTa₂O₆, LaLuO₃ and a bismuth borate.", "electronic_dielectric_constant": 4.44, "static_dielectric_constant": 19.7, "mean_born_charges_e": {"O": -2.53, "Ta": 6.17, "Zr": 5.62}}, "run_times": ["r²SCAN+rVV10 relaxation, perturbation theory with a field and Allen–Feldman sums in our DFT code (102 atoms): 605 s on 16 vCPUs (AMD EPYC)."]}